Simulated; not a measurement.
{"formula": "GdNpRu2", "space_group": "P4/mmm", "property": "magnetic ground state among collinear orders", "method": {"name": "r²SCAN", "program": "dft", "known_error": "On compounds of Ce, Yb and the actinides in our tests, it told rightly whether a magnet has a net moment or is an antiferromagnet in 29 of 41, and gave moments to 30 of 43 that have no magnetic order."}, "notes": ["The moments are spins alone, and a site's is that within a sphere whose radius is about 0.4 of its atom's shortest bond.", "The values with spin–orbit coupling rest on a further run, with no atom moved and the spins started along c. All the others leave it out. A small change in an actinide's spin doesn't show that the coupling matters little.", "The polarisation is averaged over about 0.1 eV.", "A partly filled 5f shell has several states in r²SCAN, and a calculation can end in one that is up to 0.1 eV per atom above the lowest, with another gap and another ranking of the magnetic orders. In our tests, r²SCAN's volumes for metals with moments on uranium, plutonium or americium ran from 6% too small to 15% too large.", "The moments on neptunium are the spins alone, without the orbital moment, which opposes the spin and is usually as large or larger. The real moments on neptunium, and their order, may be quite different, and in many such metals they vanish.", "The fillings of the 5f orbitals in these states weren't compared, so some of the difference between them may not be a coupling of the spins.", "DFT can miss strong correlation in the 5f bands of neptunium, so the real states at the Fermi level may be quite different.", "r²SCAN can give a metal moments that are too large, or that the real one lacks, and can choose the wrong order."], "caution": "Some of these results are doubtful; see the notes after them.", "structure": {"cell": {"a": 3.367, "c": 6.959}, "sites": [["Gd", "1a", 0, 0, 0], ["Np", "1b", 0, 0, 0.5], ["Ru", "2h", 0.5, 0.5, 0.2777]], "relaxed_in": "r²SCAN", "starting_structure": "a calculated one from the Open Quantum Materials Database"}, "values": {"magnetic_order": "ferrimagnetic", "kind_of_order_is_decided_in_this_method": true, "net_moment_μB_per_formula_unit": 9.82, "magnetisation_T": 1.45, "site_moments_μB": {"Gd": 7.2, "Np": 3.1, "Ru": -0.61}, "spin_polarisation_at_fermi_level_percent": 48, "with_spin_orbit": {"sizes_of_spin_moments_μB": {"Gd": 7.17, "Np": 2.87, "Ru": 0.59}, "net_spin_moment_μB_per_formula_unit": 9.61}, "without_it_on_the_same_k_points": {"sizes_of_spin_moments_μB": {"Gd": 7.2, "Np": 3.1, "Ru": 0.61}, "net_spin_moment_μB_per_formula_unit": 9.84}, "list_of_orders": [{"order": "parallel spins on Gd and Np with Ru opposed", "energy_meV_per_magnetic_atom": 0}, {"order": "spins opposed in none of the Np–Np pairs at 3.37 Å, all at 6.95 Å and none of the Gd–Gd pairs at 3.37 Å", "energy_meV_per_magnetic_atom": 46}, {"order": "spins opposed in all of the Np–Np pairs at 3.37 Å, none at 6.95 Å and all of the Gd–Gd pairs at 3.37 Å", "energy_meV_per_magnetic_atom": 53}, {"order": "Gd opposed to Np", "energy_meV_per_magnetic_atom": 78}]}, "ground_state": {"method": "r²SCAN", "program": "dft", "energy_above_hull_meV_per_atom": 73}, "notes_on_the_results": {"notes": ["By their coarse meshes of k-points, the list's energies can be several meV off.", "Learned potentials relaxed some other structures of this formula and put them higher, and DFT didn't calculate them, so one may still be lower.", "This is the lowest state found from 11 collinear starts. The list's distances and energies, per Gd or Np atom, are from rougher runs with fewer k-points, on the structure relaxed from parallel spins. With the two compared states relaxed and with the full k-points, the best other state whose large spins aren't parallel lies 40 meV per Gd or Np atom higher. The list leaves out further states, from +54 up."]}}